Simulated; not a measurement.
{"formula": "RbMn3O8", "space_group": "C2/m", "property": "orbital make-up of the electronic states", "method": {"name": "r²SCAN+U (U = 1.7 eV on Mn), with Löwdin's projections of the states", "program": "our DFT code", "known_error": "In our tests on eleven compounds of Cr to Ni, VASP's U, which acts on other orbitals than our DFT code's, gave the d states 1 to 9 points more of the valence edge, in one made the lowest empty state another band's, and moved the d states' centre up by up to 0.4 eV and the anion's p down by up to 0.6 in the five where those were compared, while another choice of orbitals often changes a share by 10 to 60% of itself."}, "notes": ["Our DFT code projects the states on free atoms' orbitals, made orthogonal by Löwdin's method, and our own script averages over energy, so counts and shares are approximate.", "A shell's centre is the mean energy of the middle 80% of its filled states, over all its element's atoms, and its marks are the means around their 10% and 90% points. Its count includes its share of the bonds, so a formally empty shell has one too.", "What a shell has below the lowest energy that is counted, as in the 2s bands of N, O and F, is left out, so its count can be short.", "Energies are from the valence-band top, and states are counted down to −12 eV, or −17 for Rb 4p. A shell may have gaps between its marks, so its centre is a mean and needn't be a level. Weight in a distant band can pull a mark far out, and the centre too.", "The U lowers the filled states of the shell that it acts on and raises the empty ones, so these figures depend on its size.", "The shares of the highest filled and the lowest empty state are means over any states that are degenerate with them. Those within 0.3 eV can differ, since a flatter band nearby can outweigh that state.", "The rest of the states lies in shells that aren't named, such as most elements' outer s, or in no orbital, as between the atoms. Most metals' empty p shells aren't projected on, so their neighbours' counts and shares take in part of that weight.", "These states are calculated without spin–orbit coupling, which would split Rb 4p.", "The remaining notes are on the crystal's structure and ground state.", "In our tests on oxides, the gap in r²SCAN with a U missed measured ones by 0.5 eV on average, and was about as often too wide as too narrow.", "r²SCAN+U can choose the wrong magnetic order, or give one to a crystal that really has none."], "caution": "The crystal's structure or ground state is in some doubt; see the notes after the results.", "values": {"filled_shells": {"Rb 4p": {"electrons_per_atom": 6.0, "centre_eV": -9.15, "lower_mark_eV": -9.2, "upper_mark_eV": -8.9}, "Mn 3d": {"electrons_per_atom": 4.8, "centre_eV": -4.76, "lower_mark_eV": -6.4, "upper_mark_eV": -1.5}, "O 2p": {"electrons_per_atom": 4.8, "centre_eV": -3.48, "lower_mark_eV": -5.9, "upper_mark_eV": -1.4}}, "shares_within_0.3_eV_of_the_valence_band_top_percent": {"O 2p": 60, "Mn 3d": 37, "the rest": 3}, "shares_within_0.3_eV_of_the_conduction_band_bottom_percent": {"O 2p": 64, "Mn 3d": 33, "the rest": 2}, "shares_of_the_highest_filled_state_percent": {"O 2p": 63, "Mn 3d": 35, "the rest": 2}, "shares_of_the_lowest_empty_state_percent": {"O 2p": 60, "Mn 3d": 36, "the rest": 4}}, "structure": {"cell": {"a": 8.045, "b": 5.423, "c": 8.048, "beta": 99.07}, "sites": [["Rb", "2a", 0, 0, 0], ["Mn", "2c", 0, 0, 0.5], ["Mn", "4i", 0.3921, 0, 0.6912], ["O", "4i", 0.2355, 0, 0.5257], ["O", "4i", 0.3244, 0, 0.8675], ["O", "8j", -0.0078, 0.2458, 0.3267]], "relaxed_in": "r²SCAN+U (U = 1.7 eV on Mn)", "starting_structure": "a guess, made by putting other elements into another crystal's structure, and relaxing or resizing it with learned potentials"}, "ground_state": {"method": "r²SCAN+U", "program": "our DFT code", "energy_above_hull_meV_per_atom": 218, "magnetic_order": "antiferromagnetic", "kind_of_order_is_decided_in_this_method": false}, "notes_on_the_results": {"notes": ["The highest energy at which Rb 4p holds most of the states is −9.03 eV, and the next band begins 2.25 eV above that.", "The remaining notes are on the crystal's structure and ground state.", "The magnetic order is undecided, since the lowest states are too close to rank with confidence.", "In its magnetic order, a distortion shifts atoms by up to 0.04 Å, which is averaged out in the structure that is given.", "The electrons with a U may settle in several states, and this is the lowest that a search found in this cell."]}, "run_times": {"this_property": ["Our DFT code, r²SCAN+U single point with density of states (48 atoms, 7×7×7 k-mesh, 11×11×11 k-mesh for the density of states, spin-polarised): 27 min on 32 vCPUs (Intel Xeon)."]}}